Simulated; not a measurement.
{"formula": "KNaMoF6", "space_group": "P-31c", "property": "magnetic ground state among collinear orders", "method": {"name": "r²SCAN+U (U = 2.7 eV on Mo)", "program": "dft", "known_error": "On oxides and halides with a U in our tests, it told rightly whether a magnet has a net moment or is an antiferromagnet in 158 of 184, missed measured ordered moments by 0.3 μB on average, and gave an order to 10 of 11 that really have none. Its competing phases and elements may have used any of our builds. Put on one zero, their energies agreed within 0.13 meV per atom in nine of ten, but about one magnetic run in fifty ended in another state."}, "notes": ["The moments are spins alone, and a site's is that within a sphere whose radius is about 0.4 of its atom's shortest bond. That holds only a third to three quarters of a 4d or 5d ion's spin.", "This is the lowest state found from seven collinear starts.", "The gap in r²SCAN+U may be too narrow, but a U on Mo or W can also open a gap in a crystal that is really a metal."], "caution": "Some of these results are doubtful; see the notes after them.", "values": {"magnetic_order": "ferromagnetic", "kind_of_order_is_decided_in_this_method": false, "net_moment_μB_per_formula_unit": 2.0, "magnetisation_T": 0.15, "site_moments_μB": {"Mo": 1.12}}, "structure": {"cell": {"a": 5.704, "c": 10.977}, "sites": [["K", "2b", 0, 0, 0], ["Na", "2c", "1/3", "2/3", 0.25], ["Mo", "2d", "2/3", "1/3", 0.25], ["F", "12i", 0.0441, 0.3888, 0.6479]], "relaxed_in": "r²SCAN+U (U = 2.7 eV on Mo)", "starting_structure": "a calculated one from the Alexandria database"}, "ground_state": {"method": "r²SCAN+U", "program": "dft", "energy_above_hull_meV_per_atom": 22}, "notes_on_the_results": {"notes": ["The lowest orders that were compared lie within 1 meV per magnetic atom of each other, so in this method the crystal would order only below about 10 K, if at all, unless other pairs of spins couple more strongly.", "The magnetic order is undecided, since the lowest states are too close to rank with confidence. One of them has opposed spins and no net moment, and the values are for another.", "The electrons with a U may settle in several states, and this is the lowest that a search found in this cell."]}}